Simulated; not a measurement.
{"formula": "TiBiH", "space_group": "P4/nmm", "property": "relaxed structure and formation energy", "method": {"name": "r²SCAN+rVV10", "program": "our DFT code", "known_error": "On layered crystals in our tests, it missed measured formation enthalpies by 0.08 eV per atom and volumes by 1.9% on average. Its competing phases and elements may have used any of our builds. Put on one zero, their energies agreed within 0.13 meV per atom in nine of ten, but about one magnetic run in fifty ended in another state."}, "notes": ["A learned potential took the relaxation's first steps, and DFT finished it. No distortion of lower symmetry was looked for, except any that an order of spins or orbitals brings, so the crystal may be unstable against one.", "The values with spin–orbit coupling rest on a further run, with no atom moved and the spins started along c. All the others leave it out. In our tests on six compounds, our DFT code and VASP differed by 0.01 eV per atom on average in the coupling's effect on the formation energy.", "The hull is built from a list of measured and predicted phases of these elements, in the same method. Most of those were relaxed by a learned potential and then loosely by DFT, which in a few left the potential's cell as it was.", "In our tests the cohesive energies of 22 transition metals missed by 0.4 eV per atom on average, and a compound carries its elements' errors in proportion.", "Without spin–orbit coupling, which lowers free atoms of Tl, Pb, Bi and Po, the cohesive energy is too high.", "The states at the Fermi level are averaged over about 0.1 eV.", "The formation energy leaves out zero-point energy, which matters with so much hydrogen.", "Our list of phases has no other structure of this formula, so none was compared."], "caution": "Some of these results are doubtful; see the notes after them.", "values": {"formation_energy_eV_per_atom": -0.382, "energy_above_hull_meV_per_atom": 5, "cohesive_energy_eV_per_atom": 3.65, "band_gap_eV": 0.0, "states_at_fermi_level_per_eV_per_atom": 0.45, "unenhanced_sommerfeld_coefficient_mJ_per_K2_per_mol_of_atoms": 1.06, "density_g_per_cm3": 8.48, "volume_Å3_per_atom": 16.83, "magnetic_order": "ferromagnetic", "kind_of_order_is_decided_in_this_method": false, "net_moment_μB_per_formula_unit": 0.12, "formation_energy_with_spin_orbit_eV_per_atom": -0.37, "band_gap_with_spin_orbit_eV": 0.0, "dimensions_of_bonding": 2, "is_polar": false, "nearest_neighbours_Å": {"Ti–H": 1.9, "Bi–H": 3.04}, "neighbours": {"Ti": "4 H at 1.90 Å, 4 Ti at 2.87 Å and 5 Bi (4 at 3.05 and 1 at 3.20 Å)", "Bi": "4 H at 3.04 Å, 5 Ti (4 at 3.05 and 1 at 3.20 Å) and 4 Bi at 3.51 Å", "H": "4 Ti at 1.90 Å and 4 Bi at 3.04 Å"}, "lowest_mixture_of_other_formulas": [{"formula": "TiBi2", "space_group": "I4/mcm", "share_of_atoms": 0.5, "formation_energy_eV_per_atom": -0.205, "structure_is_by_analogy": true}, {"formula": "TiH2", "space_group": "I4/mmm", "share_of_atoms": 0.5, "formation_energy_eV_per_atom": -0.569, "structure_is_from": "the Materials Project"}], "energy_above_that_mixture_meV_per_atom": 5}, "structure": {"origin_choice": 2, "cell": {"a": 3.515, "c": 8.173}, "sites": [["Ti", "2c", 0.25, 0.25, 0.0878], ["Bi", "2c", 0.25, 0.25, 0.6963], ["H", "2a", 0.75, 0.25, 0]], "relaxed_in": "r²SCAN+rVV10", "before_relaxation": {"source": "a calculated one from the Open Quantum Materials Database", "space_group": "P4/nmm", "origin_choice": 2, "cell": {"a": 3.534, "c": 8.153}, "sites": [["Ti", "2c", 0.25, 0.25, 0.0873], ["Bi", "2c", 0.25, 0.25, 0.6954], ["H", "2a", 0.75, 0.25, 0]]}}, "notes_on_the_results": {"notes": ["Through its 4 H, Ti shares a face with 1 Bi, edges with 4 Ti and 4 Bi, and corners with 4 Ti (Ti–H–Ti 136°) and 4 Bi. Through its 4 H, Bi shares a face with 1 Ti, edges with 4 Ti and 4 Bi, and corners with 4 Ti and 4 Bi (Bi–H–Bi 71°).", "The strongest bonds, judged by their lengths, form layers, and the shortest contact between those is Bi–Bi at 4.06 Å.", "The formation energy is relative to ω-Ti (lower in r²SCAN+rVV10 than its usual form), rhombohedral Bi and H₂ molecules.", "The relaxed crystal is itself among the listed phases, one from OQMD.", "The magnetic order is undecided, since the lowest states are too close to rank with confidence. DFT often gives a metal weak moments that the real one lacks, so this one's may not be real.", "Its states at the Fermi level have no value with spin–orbit coupling, since the ground state and the further runs with it and without it don't all have the same net moment, which may or may not be the coupling's doing."]}, "run_times": {"relaxation_and_ground_state": ["The learned potential PET-MAD, first guess at the structure, which DFT may not use (6 atoms): 15 s on 4 vCPUs (Intel Xeon).", "Our DFT code, r²SCAN+rVV10 single point, 10 runs: from 8 s (6 atoms, 294 k-points, light settings) to 37 s (6 atoms, 294 k-points, spin-polarised, light settings) on 4 vCPUs (Intel Xeon), summing to 2.8 min.", "Our DFT code, r²SCAN+rVV10 single point, 2 runs (12 atoms, spin-polarised, light settings): 6 s (150 k-points) and 8 s (192 k-points) on 16 vCPUs (Intel Xeon).", "Our DFT code, r²SCAN+rVV10 relaxation, 3 runs (6 atoms): from 8 s (800 k-points, 4 steps) to 13 s (384 k-points, spin-polarised, 7 steps) on 16 vCPUs (Intel Xeon), summing to 33 s.", "Our DFT code, r²SCAN+rVV10 single point with band energies (6 atoms, 800 k-points, bands at 214 k-points, spin-polarised): 15 s on 16 vCPUs (Intel Xeon).", "Our DFT code, r²SCAN+rVV10 single point with density of states (6 atoms, 216 k-points, 1,728-point k-mesh for the density of states, spin-polarised): 13 s on 16 vCPUs (Intel Xeon).", "Our DFT code, r²SCAN+rVV10+SOC single point with density of states (6 atoms, 216 k-points, 1,728-point k-mesh for the density of states): 17 s on 16 vCPUs (AMD EPYC).", "Together these used 37 vCPU-minutes."]}}